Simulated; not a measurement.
{"formula": "C5H5N5O", "space_group": "P2_1/c", "property": "orbital make-up of the electronic states", "method": {"name": "r²SCAN+rVV10, with Löwdin's projections of the states", "program": "our DFT code", "known_error": "In our tests on 61 crystals, our DFT code and VASP agreed within 0.05 eV on a centre and 1 point on a share nine times in ten, but another choice of orbitals often changes a share by 10 to 60% of itself, and typically moves a centre by 0.1 eV, or by 0.3 for an early metal's d and 0.7 for a metal's p."}, "notes": ["Our DFT code projects the states on free atoms' orbitals, made orthogonal by Löwdin's method, and our own script averages over energy, so counts and shares are approximate.", "A shell's centre is the mean energy of the middle 80% of its filled states, over all its element's atoms, and its marks are the means around their 10% and 90% points. Its count includes its share of the bonds, so a formally empty shell has one too.", "Energies are from the valence-band top, and states are counted down to −12 eV. A shell may have gaps between its marks, so its centre is a mean and needn't be a level. Weight in a distant band can pull a mark far out, and the centre too.", "The shares of the highest filled and the lowest empty state are means over any states that are degenerate with them. Those within 0.3 eV can differ, since a flatter band nearby can outweigh that state.", "The rest of the states lies in shells that aren't named, such as most elements' outer s, or in no orbital, as between the atoms.", "The remaining notes are on the crystal's structure and ground state.", "In a crystal of molecules, the gap in r²SCAN+rVV10 was typically 35 to 45% narrower than by G₀W₀ in our tests."], "caution": "Some of these results are doubtful; see the notes after them.", "structure": {"cell": {"a": 3.489, "b": 9.656, "c": 16.269, "beta": 97.06}, "sites": [["C", "4e", 0.0621, 0.1658, 0.2521], ["C", "4e", 0.2101, 0.2168, 0.6406], ["C", "4e", 0.251, 0.0316, 0.1361], ["C", "4e", 0.2881, 0.1618, 0.0993], ["C", "4e", 0.3604, 0.1585, 0.5223], ["H", "4e", 0.07, 0.5501, 0.7423], ["H", "4e", 0.1175, 0.5668, 0.1466], ["H", "4e", 0.1389, 0.7488, 0.1483], ["H", "4e", 0.4201, 0.0996, 0.4688], ["H", "4e", 0.4717, 0.1425, 0.9769], ["O", "4e", 0.3087, 0.5849, 0.6065], ["N", "4e", 0.0458, 0.6587, 0.172], ["N", "4e", 0.1, 0.2115, 0.7171], ["N", "4e", 0.1343, 0.0431, 0.2142], ["N", "4e", 0.2578, 0.1046, 0.5917], ["N", "4e", 0.3826, 0.2027, 0.0234]], "relaxed_in": "r²SCAN+rVV10", "starting_structure": "a measured one from the Crystallography Open Database"}, "values": {"filled_shells": {"C 2p": {"electrons_per_atom": 2.1, "centre_eV": -6.22, "lower_mark_eV": -10.1, "upper_mark_eV": -1.4}, "H 1s": {"electrons_per_atom": 0.5, "centre_eV": -7.9, "lower_mark_eV": -10.7, "upper_mark_eV": -5.4}, "O 2p": {"electrons_per_atom": 4.7, "centre_eV": -3.85, "lower_mark_eV": -7.6, "upper_mark_eV": -1.6}, "N 2p": {"electrons_per_atom": 3.6, "centre_eV": -5.17, "lower_mark_eV": -9.9, "upper_mark_eV": -1.4}}, "shares_within_0.3_eV_of_the_valence_band_top_percent": {"N 2p": 51, "C 2p": 39, "O 2p": 8, "the rest": 2}, "shares_within_0.3_eV_of_the_conduction_band_bottom_percent": {"C 2p": 58, "N 2p": 25, "O 2p": 10, "the rest": 7}, "shares_of_the_highest_filled_state_percent": {"N 2p": 55, "C 2p": 36, "O 2p": 7, "the rest": 2}, "shares_of_the_lowest_empty_state_percent": {"C 2p": 58, "N 2p": 24, "O 2p": 9, "the rest": 8}}, "ground_state": {"method": "r²SCAN+rVV10", "program": "our DFT code", "energy_above_hull_meV_per_atom": 75, "magnetic_order": "none"}, "notes_on_the_results": {"notes": ["What a shell has below the lowest energy that is counted, as in the 2s bands of N, O and F, is left out, so its count can be short. That limit may run through a band here, so the marks and centres of C 2p and H 1s may depend on it."]}, "run_times": {"this_property": ["Our DFT code, r²SCAN+rVV10 single point with density of states (64 atoms, 63 k-points, 384-point k-mesh for the density of states): 2.9 min on 16 vCPUs (Intel Xeon)."]}}